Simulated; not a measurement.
{"formula": "KHfS2F", "space_group": "P2_1/m", "property": "point defect", "of": {"defect": "Hf on K's site"}, "method": {"name": "r²SCAN supercell at one k-point, searched from several starting structures in PBEsol, corrected for its size, and set against HSE06's band edges", "program": "VASP 6.6.1, with our DFT code for the band edges and the permittivity, and pydefect 0.10.1 for the correction"}, "notes": ["Charges from +3 to +1 were calculated, in a supercell of 50 atoms whose images lie 10.3 Å apart. There, at one mean-value k-point, away from Γ, VASP relaxed twelve defect structures with PBEsol, and then, with r²SCAN, the best at each charge that the defect held. A relaxation stops, often at its first step in the second functional, once it is predicted to gain under 4 meV more in the first or 8 meV in the second, and that gain is counted. One that runs out of steps may have up to 50 meV left. The size correction (after Kumagai and Oba) uses a static permittivity of 6 to 27 by axis.", "Where Hf has a partly filled d or f shell, its levels are less sure, since r²SCAN misplaces such a shell.", "The remaining notes are on the crystal's structure and ground state.", "The gap in r²SCAN is typically 20 to 30% too narrow, by our tests."], "caution": "Some of these results are doubtful; see the notes after them.", "structure": {"cell": {"a": 7.565, "b": 3.702, "c": 8.61, "beta": 107.87}, "sites": [["K", "2e", 0.203, 0.25, 0.3039], ["Hf", "2e", 0.3259, 0.25, 0.8231], ["S", "2e", 0.657, 0.25, 0.3662], ["S", "2e", 0.6822, 0.25, 0.9657], ["F", "2e", 0.0506, 0.25, 0.7591]], "relaxed_in": "r²SCAN", "starting_structure": "a guess, made by putting other elements into another crystal's structure, and relaxing or resizing it with learned potentials"}, "values": {"host_band_gap_eV": 2.75, "stable_charges": null, "transition_levels": [{"charges": "+3/+2", "above_valence_band_eV": null, "below_conduction_band_eV": null}, {"charges": "+2/+1", "above_valence_band_eV": null, "below_conduction_band_eV": null}, {"charges": "+1/0", "above_valence_band_eV": null, "below_conduction_band_eV": null}], "formation_energy_with_fermi_level_at_valence_band_top_eV": {"+3": null, "+2": -1.71, "+1": null, "0": null}, "formation_energy_with_fermi_level_in_mid_gap_eV": null, "growth_for_these_energies": {"favours_the_defect": "most", "chemical_potentials_from_elements_at_0_K_eV": {"Hf": -1.19, "K": -1.58}, "in_equilibrium_with": ["solid KHfF₅ (structure by analogy)", "solid HfS from the Materials Project", "solid KHf₂S₄ (structure by analogy)"]}, "opposite_growth": {"chemical_potentials_from_elements_at_0_K_eV": {"Hf": -5.59, "K": -2.48}, "in_equilibrium_with": ["elemental S", "solid K₂HfS₂F₂ from our own calculations", "solid K₂HfS₄ (structure by analogy)"], "adds_to_formation_energy_eV": 3.5}, "unpaired_electrons": {"+3": 0, "+2": 1, "+1": 0}}, "ground_state": {"method": "r²SCAN", "program": "our DFT code", "energy_above_hull_meV_per_atom": 0, "magnetic_order": "none"}, "notes_on_the_results": {"notes": ["Aligned by the mean electrostatic potential, HSE06's valence-band top lies 0.34 eV below r²SCAN's, and its conduction-band bottom 0.20 eV above r²SCAN's, whose gap is 2.21 eV with the supercell's settings. These values leave out spin–orbit coupling, which hardly changes the ground state's gap. Unless it is said below, a deep level stays put while those edges move, so its depth changes by that edge's shift.", "The level (+1/0) isn't settled: at a charge of 0, its electron might trap itself in so polar a crystal, and no distortion that would trap it was calculated. It isn't known whether the defect can turn negative. At a charge of +1 the electron has a wide orbital made of the band's own states, so that electron's energy is counted from the conduction-band bottom, and moves with it from r²SCAN to HSE06. It isn't clear whether one of its orbitals shifts with a band edge from r²SCAN to HSE06, which leaves its level (+2/+1) unsettled.", "At a charge of +3, it has 2 F at 2.08 Å and 3 S at 2.45 to 2.49 Å, where K had 2 F at 2.60 Å and 5 S at 3.28 to 3.31 Å (of which 2 S are now 3.96 to 3.99 Å away), and lies 0.9 Å off the site, and one S atom has moved 0.9 Å towards the defect's site. At a charge of +2, with one unpaired electron and 58% of the atoms' spin on one Hf, it has 2 F at 2.10 Å and 3 S at 2.51 to 2.55 Å, where K had 2 F at 2.60 Å and 5 S at 3.28 to 3.31 Å (of which 2 S are now 4.05 Å away), and lies 1.0 Å off the site, and one S atom has moved 0.8 Å towards the defect's site. At a charge of +1, it has 2 F at 2.13 to 2.22 Å and 3 S at 2.48 to 2.55 Å, where K had 2 F at 2.60 Å and 5 S at 3.28 to 3.31 Å (of which 2 S are now 4.03 to 4.06 Å away), and lies 0.9 Å off the site, and one S atom has moved 0.9 Å towards the defect's site.", "The following capture's numbers are only for information, and aren't settled, since the energy of one of its two charges isn't. At a charge of +2 the defect can capture a hole from the valence-band top, which frees 1.82 eV. The atoms then move, by 3.2 amu^½ Å in mass-weighted distance, and give 0.66 eV to phonons, so the emission peaks at 1.15 eV. Of that relaxation, 0.31 eV is the correction for the cell's size, mostly for the ions' polarisation beyond it. The motion and its forces are only those within the cell. By the forces that set off that motion, the phonons' mean energy is 36 meV, and so the Huang–Rhys factor is 19. That makes the band 0.36 eV wide at half its height in the cold, and 0.47 eV at 300 K. The two states' parabolas cross 0.50 eV up, which is the classical barrier to capture without light. Any error in HSE06's gap passes into these energies.", "These further numbers aren't settled. With a calculated band mass of 0.74 free-electron masses, a hydrogen-like model would bind the electron at a charge of 0 by roughly 0.082 eV.", "A separate search, for the crystal's doping limits, found this defect lower, with a formation energy at the valence-band top of −3.82 eV at a charge of +3. So which charges are stable isn't settled, nor is any level or energy that this undercuts.", "These numbers aren't settled, and are only for information. The charges that came out stable are +3, +2, +1 and 0. With the Fermi level at the valence-band top, the formation energy came out at −3.52 eV at a charge of +3, 0.67 eV at +1 and 3.34 eV or less at 0. A bound isn't a run's energy, but that of the next charge with a weakly bound carrier added. Counted from the valence-band top, the runs put the level (+3/+2) at 1.82 eV and the level (+2/+1) at 2.38 eV. In mid-gap the formation energy came out at 0.60 eV.", "F₂ is taken as no richer than at 1000 K and 1 bar, and all else is at 0 K. With the Fermi level less than 0.85 eV above the valence-band top its energy is below zero, so it would form until it had pushed the Fermi level back.", "The size correction reaches 1.6 eV, so the energy at a charge of +3 is less sure. Each charge's spin was chosen at a k-point that splits degenerate levels, and in PBEsol unless another came close there, so a higher one may be the true one. Only the nearest neighbours are listed, so longer bonds may be left out. HSE06 often makes so wide a gap too narrow, by a few tenths of an eV or, in the widest, by over 2 eV, so levels may lie further from one edge or both than is given, and one just inside the true gap may be missed. The edges' error also passes into the formation energies of charged states, and of those with a shallow or localised carrier."], "on_the_method": {"known_error": "This sort of defect wasn't checked systematically, but donors' levels deeper than 0.1 eV were 0.4 eV from measured ones on average, and anion vacancies' 0.6 eV; formation energies were 0.5 eV off for Schottky and Frenkel pairs, nearly all in halides, and a like calculation of neutral oxygen vacancies was 0.8 eV off."}}, "run_times": {"this_property": ["Our DFT code, r²SCAN single point (10 atoms, 36 k-points): 15 s on 4 vCPUs (Intel Xeon).", "Our DFT code, HSE06 single point with band energies (10 atoms, 48 k-points, bands at 2 k-points): 1.9 min on 16 vCPUs (Intel Xeon).", "Our DFT code, r²SCAN single point with band energies (10 atoms, 80 k-points, bands at 4 k-points): 20 s on 4 vCPUs (Intel Xeon).", "Our DFT code, r²SCAN DFPT Γ-point phonons, permittivity and Born charges with their ground state (10 atoms, 72 k-points, further k-points of its own for the field's response): 42 s on 16 vCPUs (AMD EPYC).", "pydefect, finite-size charge corrections, 18 runs: 2 s each on 4 vCPUs (Intel Xeon), summing to 36 s.", "Its runs, timed or not, include those on the perfect crystal, and any on an element, but not those behind its hull of competing phases."]}}